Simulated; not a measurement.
{"formula": "TaGe2", "space_group": "P6_222", "property": "electron–phonon coupling and superconductivity", "method": {"name": "Harmonic phonons and their coupling to the electrons by linear response in r²SCAN, without spin–orbit coupling, and then the isotropic Eliashberg equations, with an assumed μ* of 0.13, the conventional value (arXiv:cond-mat/9604124), which we take at the phonons' root mean square energy", "program": "dft", "known_error": "In our tests on 39 superconductors it gave 0.3 to 5.5 times the measured transition temperature, and typically 1.3 times, on 20 its λ was typically 1.5 times the value inferred from experiment, and a few metals that hardly superconduct, or don't, got transitions of up to 12 K."}, "notes": ["The mesh of phonons stands for a supercell 13 Å wide. The electrons' smearing of 0.4 eV, with which the phonons were calculated, can hide a weak charge-density wave. For the sums over the Fermi surface, the phonons and their coupling were interpolated onto a much denser mesh.", "Our own script gets the gap at 0 K, which is Δ and not 2Δ, from the isotropic transition by Mitrović's fit, the coherence length from that gap, and the penetration depth from λ and the plasma energy, as means over directions for a crystal without defects."], "caution": "Some of these results are doubtful; see the notes after them.", "structure": {"cell": {"a": 4.97, "c": 6.744}, "sites": [["Ta", "3c", 0.5, 0, 0], ["Ge", "6i", 0.1636, 0.3272, 0]], "relaxed_in": "r²SCAN", "starting_structure": "a measured one from the Crystallography Open Database"}, "values": {"electron_phonon_coupling_lambda": 0.61, "lambda_by_the_element_that_moves": {"Ta": 0.29, "Ge": 0.32}, "three_lowest_branches_share_of_lambda_percent": 28, "most_strongly_coupled_share_of_the_zone_that_gives_half_of_lambda_percent": 46, "superconducting_temperature_K": 3.0, "superconducting_temperature_at_other_mu_star_K": {"0.10": 4.3, "0.16": 1.9}, "superconducting_temperature_anisotropic_K": 3.0, "superconducting_temperature_by_mcmillans_formula_K": 3.2, "superconducting_temperature_by_allen_and_dynes_formula_K": 3.3, "superconducting_gap_meV": 0.46, "gap_spread_percent": 26, "london_penetration_depth_nm": 65, "coherence_length_nm": 130, "sommerfeld_coefficient_with_phonon_enhancement_mJ_per_K2_per_mol_of_formula_units": 4.7, "states_of_both_spins_at_fermi_level_per_eV_per_atom": 0.42, "plasma_energy_eV": 3.9, "root_mean_square_fermi_speed_1e6_m_per_s": 0.47, "coupling_weighted_logarithmic_mean_phonon_energy_meV": 16, "coupling_weighted_root_mean_square_phonon_energy_meV": 18, "lambda_times_mean_square_phonon_energy_meV2": 200, "phonon_energy_below_which_half_of_lambda_lies_meV": 15, "highest_phonon_energy_meV": 32}, "measured": ["Measured: superconducting temperature 1.93 K (C40, bulk specimen)."], "ground_state": {"method": "r²SCAN", "program": "dft", "energy_above_hull_meV_per_atom": 26, "magnetic_order": "none"}, "notes_on_the_results": {"notes": ["The density of states is averaged over much less than 0.1 eV, and a mean over that range differs from it.", "The anisotropic transition temperature is from equations that let the gap vary over the Fermi surface, and follow the density of states away from the Fermi level. At a quarter of that temperature, the middle 90% of the states at the Fermi level have gaps of 0.40 to 0.51 meV, a spread of 26% of their mean.", "With an eighth of the points on the mesh for the Fermi surface, λ comes out 3% lower, and the transition 0.4 K lower. The full mesh's density of states is within 3% of the converged one. The phonons' own mesh wasn't refined. At q = (0.5, 0, 0) and q = (0.5, 0, 0.5) in the reciprocal axes of the cell that is given, where a distortion would double the primitive cell, the phonons are merely interpolated, so an instability there could be missed.", "The Fermi level lies on a narrow peak, where the density of states is 26% above its mean over about 0.2 eV either way. The smeared phonons don't feel that peak, and scattering would wash it out, so λ may be too high. Spin–orbit coupling is left out, which may matter with Ta."]}, "run_times": {"this_property": ["r²SCAN single point, 2 runs (9 atoms): 8 s (100 k-points) and 32 s (800 k-points) on 4 vCPUs (AMD EPYC).", "r²SCAN relaxation (9 atoms, 384 k-points, 4 steps): 19 s on 4 vCPUs (AMD EPYC).", "r²SCAN DFPT electron–phonon coupling with its ground state, Boltzmann resistivity and Eliashberg equations (9 atoms, 144 k-points, 18-point q-mesh, 3,888-point fine k- and q-mesh): 40 min on 60 vCPUs (Intel Xeon).", "Together these used 40 vCPU-hours."]}}